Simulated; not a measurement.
{"series": "Guests making the same hops into vacancies of amorphous Ni₆₀Nb₄₀, in which only the guest changes", "guest": "La", "host": "amorphous Ni₆₀Nb₄₀", "what": "One La atom on a site of Nb or Ni, hopping into a vacancy of that site's element beside it. A real glass needn't diffuse by vacancies, which can close up, above all when it's warm.", "method": "Plane-wave PAW DFT in our DFT code, in neutral cells at the host's own lattice, with a Gaussian smearing of 0.1 eV and no vibrational terms. r²SCAN relaxed the atoms to about 0.025 eV/Å, and ran climbing-image elastic bands to 0.06, at the one k-point (¼, ¼, ¼) and without the program's default test that a top has only one unstable direction. Its energies are single points with a search for lower electronic states, on a shifted 2×2×2 mesh, with a smooth cutoff centred on 510 eV, and are extrapolated to no smearing. PBEsol and RPBE have the same structures, scaled to the host's volume in that functional, with no relaxation or search of their own, so a very low barrier can come out negative. They start from r²SCAN's state, or for a foreign guest from V to Ni afresh, with a moment on it.", "search": "The learned potential PET-MAD-S 1.6 tried 96 random vacancies, each with up to three of its nearest like atoms. 64 stayed open at both ends of a hop with a barrier, and each took its easiest such hop. r²SCAN ran 12 of them for the host's own atom, and these are among those that it confirmed. So they aren't a fair sample of all its sites, and probably favour that atom over a guest. A guest starts from that atom's band. The potential also relaxed three bowed paths for it, and r²SCAN ran the lowest that went another way, if that was about as low. Other neighbours' hops, and the vacancy's way back round the guest, weren't tried.", "definitions": "The substitution energy is that of exchanging a host atom for the guest, with both elements as reservoirs. It and the binding count from any lower state to which the host relaxed once its atom was put back (host_settled_by_eV). A vacancy's formation energy is against its own element too. The binding is positive where the guest makes the vacancy cheaper to form. The barrier is the path's top over its start. The activation over the host's own atom is the guest's barrier, less that atom's on the same hop and less the binding. An element's reference is its crystal, relaxed in each functional: double hexagonal close-packed La; body-centred cubic Nb; face-centred cubic Ni (μB an atom: 0.7 in r²SCAN, 0.6 in PBEsol, 0.7 in RPBE). A rate is (kT/h) exp(−barrier/kT), with that prefactor assumed, for a guest that is already at the start. It ignores the hop back, and so is no rate of diffusion. Neighbours lie within 0.45 Å of the sum of the two covalent radii. Charges and volumes are Bader's, and are null where the program warned of unstable basins at or beside the guest, and for Be, whose charges proved erratic. Moments are Hirshfeld's, and in a host that is otherwise no magnet a small one on the cell alone may be an artefact. atoms_near lists those within 3.6 Å of the guest, by their x, y and z from it in Å. band is at the one k-point, and gives each image's distance of the guest from its start in Å, and its energy in eV. Of the other bands, an unfinished one was usually stopped as too high, so its top is no saddle, and one to no well ends under 0.05 eV below its top. band's_warnings are the program's own codes. estimated_change_at_a_relaxed_volume_eV comes from the pressures and the bulk modulus, and isn't included in any value.", "lab_check": "This missed its check. In 14 cases in glasses of metals alone, changes between guests in the main method's mean activation over the host's own atom were set against those in measured activation energies of diffusion (Hahn et al., 1987; Dörner and Mehrer, 1991; Sharma et al., 1994; Faupel et al., 2003). They were off by a mean of 0.28 eV, or 99% of their measured size, and 3 of the 6 over 0.3 eV had the right sign. No barrier, binding, substitution energy or vacancy's energy was checked by itself.", "known_errors": "Sites differ, and one guest's barriers in one host scatter by a median 60% of their mean. A missed path leaves a barrier too high. Twice as many bowed paths from another seed moved 48 barriers by a mean of 0.000 eV (0.0% of their mean size). Going from the one k-point to the mesh moved 1309 barriers of voids and vacancies by a mean of 0.05 eV (5% of their mean size), and a 3×3×3 mesh then moved 16 voids' barriers by a mean of 0.02 eV (1% of their mean size). VASP's r²SCAN, on the same structures, differed from 23 barriers by a mean of 0.005 eV (0.5% of their mean size). The test of a top's order left 13 voids' barriers unchanged, 12 of them in metallic glasses. Three more, in trial cells of nitrides, gave no comparison, as the repeat found a lower start. No larger cell was tried.", "the_host": {"cells": "3 periodic cells with no surface, chosen from four or five for a low energy and no strong Bragg peak, though so small a cell can be partly ordered or demixed. Learned potentials quenched them from the melt (NEP89, under 1 GPa, at about 1, 2 and 6 K/ps). The learned PET-MAD-S 1.6 annealed each briefly and kept whichever of 580 or more local disturbances, swaps of unlike atoms among them, lowered it, and r²SCAN relaxed it to about zero stress. Such a glass can still settle further, and a deposited film can be more porous, less pure or crystalline.", "atoms_in_a_cell": {"Nb": 40, "Ni": 60}, "in_r²SCAN_without_spin": {"density_g_cm3": 8.9, "one_cell's_rough_bulk_modulus_GPa": 210, "states_at_the_Fermi_level_per_eV_and_atom": 0.9, "mean_Bader_charges_e": {"Nb": 0.94, "Ni": -0.62}}}, "over_the_hops": {"on_Nb_sites": {"substitution_energy_eV": {"count": 2, "mean": {"r²SCAN": 1.37, "PBEsol": 1.14, "RPBE": 1.13}, "r²SCAN's_range": [1.21, 1.53], "r²SCAN's_standard_error": 0.16, "methods'_agreement_beyond_0.05_eV": {"on_each_member's_sign": {"agree": 2, "disagree": 0}, "on_each_pair's_order": {"agree": 1, "disagree": 0}}}, "binding_to_the_vacancy_eV": null, "barrier_eV": null, "activation_over_the_host's_own_atom_eV": null}, "on_Ni_sites": {"substitution_energy_eV": {"count": 2, "mean": {"r²SCAN": 2.72, "PBEsol": 2.54, "RPBE": 2.5}, "r²SCAN's_range": [2.55, 2.89], "r²SCAN's_standard_error": 0.17, "methods'_agreement_beyond_0.05_eV": {"on_each_member's_sign": {"agree": 2, "disagree": 0}, "on_each_pair's_order": {"agree": 1, "disagree": 0}}}, "binding_to_the_vacancy_eV": null, "barrier_eV": null, "activation_over_the_host's_own_atom_eV": null}}, "hops": [{"hop": 1, "cell": 1, "between_sites_of": "Nb", "no_barrier": "From both sites the guest relaxed to within 1 Å of one place, so it makes no hop between them.", "no_binding": "The guest's places with and without the vacancy are 1.6 Å apart, so the difference between two sites might count as binding.", "doubts": ["At the start, the guest lies over 1 Å from its place in the hop of the host's own atom."], "substitution_energy_eV": {"r²SCAN": 1.53, "PBEsol": 1.29, "RPBE": 1.29}, "barrier_of_the_host's_own_atom_eV": {"r²SCAN": 0.83, "PBEsol": 0.89, "RPBE": 0.91}, "vacancy's_formation_energy_with_no_guest_eV": {"r²SCAN": 2.83, "PBEsol": 2.92, "RPBE": 2.54}, "in_r²SCAN": {"with_no_vacancy": {"distance_from_the_site_Å": 0.3, "neighbours": {"Nb": {"count": 8, "shortest_Å": 2.97, "mean_Å": 3.14}, "Ni": {"count": 8, "shortest_Å": 2.76, "mean_Å": 3.04}}, "charge_e": 0.9, "volume_Å³": 19.6, "moment_μB": 0.0}, "at_the_start": {"neighbours": {"Nb": {"count": 8, "shortest_Å": 2.84, "mean_Å": 3.62}, "Ni": {"count": 11, "shortest_Å": 2.68, "mean_Å": 3.17}}, "charge_e": 1.2, "volume_Å³": 20.6, "moment_μB": 0.0, "atoms_near": "Ni 0.80 -0.78 2.43; Ni 1.13 2.43 -0.20; Ni 0.03 -2.63 0.60; Ni -0.97 -1.99 -1.70; Nb -1.20 0.96 -2.39; Ni 1.45 1.29 -2.49; Nb 0.15 2.04 2.42; Ni 1.33 -2.53 -1.54; Ni 2.51 -1.92 1.17; Ni 0.61 -0.87 -3.30; Ni -3.04 -0.65 -1.70; Ni -3.14 1.63 -0.65"}}}, {"hop": 2, "cell": 1, "between_sites_of": "Nb", "no_barrier": "From both sites the guest relaxed to within 1 Å of one place, so it makes no hop between them.", "no_binding": "The guest's places with and without the vacancy are 1.5 Å apart, so the difference between two sites might count as binding.", "doubts": ["At the start, the guest lies over 1 Å from its place in the hop of the host's own atom."], "substitution_energy_eV": {"r²SCAN": 1.21, "PBEsol": 1.0, "RPBE": 0.97}, "barrier_of_the_host's_own_atom_eV": {"r²SCAN": 0.77, "PBEsol": 0.83, "RPBE": 0.78}, "vacancy's_formation_energy_with_no_guest_eV": {"r²SCAN": 2.2, "PBEsol": 2.27, "RPBE": 2.02}, "in_r²SCAN": {"with_no_vacancy": {"distance_from_the_site_Å": 0.1, "neighbours": {"Nb": {"count": 5, "shortest_Å": 2.93, "mean_Å": 3.11}, "Ni": {"count": 11, "shortest_Å": 2.6, "mean_Å": 2.93}}, "charge_e": 1.0, "volume_Å³": 18.3, "moment_μB": 0.0}, "at_the_start": {"neighbours": {"Nb": {"count": 7, "shortest_Å": 3.16, "mean_Å": 3.59}, "Ni": {"count": 11, "shortest_Å": 2.46, "mean_Å": 3.03}}, "charge_e": 1.13, "volume_Å³": 19.5, "moment_μB": 0.0, "atoms_near": "Ni 0.01 -0.92 -2.28; Ni 2.08 -0.87 -1.04; Ni -1.13 0.39 2.22; Ni -2.24 -1.40 0.75; Ni 1.35 1.19 2.24; Ni 1.34 1.22 -2.44; Nb -2.96 1.10 0.08; Nb 2.68 1.66 -0.24; Ni -2.40 -0.43 -2.03; Nb -0.63 2.96 1.48; Ni 3.14 -0.54 1.12; Ni 0.64 -3.24 -0.78; Nb -1.74 -2.81 -1.33; Ni -0.80 -3.27 1.27"}}}, {"hop": 3, "cell": 2, "between_sites_of": "Ni", "no_barrier": "From both sites the guest relaxed to within 1 Å of one place, so it makes no hop between them.", "no_binding": "The guest's places with and without the vacancy are 2.1 Å apart, so the difference between two sites would count as binding.", "doubts": ["At the start, the guest lies over 1 Å from its place in the hop of the host's own atom."], "substitution_energy_eV": {"r²SCAN": 2.55, "PBEsol": 2.38, "RPBE": 2.25}, "barrier_of_the_host's_own_atom_eV": {"r²SCAN": 0.36, "PBEsol": 0.36, "RPBE": 0.3}, "vacancy's_formation_energy_with_no_guest_eV": {"r²SCAN": 2.02, "PBEsol": 2.16, "RPBE": 1.91}, "in_r²SCAN": {"with_no_vacancy": {"distance_from_the_site_Å": 0.8, "neighbours": {"Nb": {"count": 6, "shortest_Å": 2.83, "mean_Å": 3.03}, "Ni": {"count": 12, "shortest_Å": 2.52, "mean_Å": 3.15}}, "charge_e": 0.89, "volume_Å³": 19.0, "moment_μB": 0.0}, "at_the_start": {"neighbours": {"Nb": {"count": 9, "shortest_Å": 2.83, "mean_Å": 3.34}, "Ni": {"count": 9, "shortest_Å": 2.46, "mean_Å": 3.09}}, "charge_e": 0.86, "volume_Å³": 19.8, "moment_μB": 0.0, "atoms_near": "Ni 1.60 1.72 0.72; Ni 1.78 1.24 -1.59; Nb -1.29 -0.56 2.45; Nb -0.18 -0.06 -2.87; Nb -2.27 -1.77 -0.30; Ni 2.82 -0.47 0.91; Ni 0.18 -2.57 -1.72; Ni -0.33 -3.14 0.67; Ni 1.26 -1.96 2.28; Ni 0.20 2.98 -1.34; Ni -1.88 1.98 -1.86; Nb 1.11 0.43 3.09; Nb -2.95 1.60 0.58; Nb 2.59 -1.15 -1.99; Ni -1.12 1.98 2.65; Nb -0.32 3.44 0.95"}}}, {"hop": 4, "cell": 3, "between_sites_of": "Ni", "no_barrier": "From both sites the guest relaxed to within 1 Å of one place, so it makes no hop between them.", "no_binding": "The guest's places with and without the vacancy are 2.5 Å apart, so the difference between two sites would count as binding.", "doubts": ["At the start, the guest lies over 1 Å from its place in the hop of the host's own atom."], "substitution_energy_eV": {"r²SCAN": 2.89, "PBEsol": 2.7, "RPBE": 2.74}, "barrier_of_the_host's_own_atom_eV": {"r²SCAN": 0.3, "PBEsol": 0.25, "RPBE": 0.17}, "vacancy's_formation_energy_with_no_guest_eV": {"r²SCAN": 1.45, "PBEsol": 1.59, "RPBE": 1.39}, "in_r²SCAN": {"with_no_vacancy": {"distance_from_the_site_Å": 0.7, "neighbours": {"Nb": {"count": 9, "shortest_Å": 2.68, "mean_Å": 3.19}, "Ni": {"count": 6, "shortest_Å": 2.51, "mean_Å": 2.86}}, "charge_e": 0.67, "volume_Å³": 19.0, "moment_μB": 0.0}, "at_the_start": {"neighbours": {"Nb": {"count": 10, "shortest_Å": 2.63, "mean_Å": 3.5}, "Ni": {"count": 7, "shortest_Å": 2.55, "mean_Å": 2.82}}, "charge_e": 0.79, "volume_Å³": 19.1, "moment_μB": 0.0, "atoms_near": "Ni -1.35 1.29 -1.74; Ni -1.07 -1.31 -1.95; Nb 1.77 0.38 1.90; Nb 1.26 0.21 -2.40; Ni 0.56 -2.24 1.53; Ni -0.54 1.77 2.09; Ni -2.76 -0.86 -0.04; Ni -2.55 1.55 0.76; Ni 2.11 2.27 -0.08; Nb -1.37 -0.72 2.72; Nb -1.38 -3.04 0.05"}}}], "run_times": ["r²SCAN relaxations and elastic bands in our DFT code, for a hop into a vacancy, 4 runs (99 atoms): 28 to 43 s each on one H200.", "searches for lower electronic states, and single points in r²SCAN, PBEsol and RPBE, in our DFT code, 7 runs (99 to 100 atoms): 40 to 126 s each on one H200.", "a search for paths on the learned potential PET-MAD-S 1.6, 4 runs (99 atoms): 62 to 149 s each on 4 vCPUs (Intel Xeon).", "r²SCAN relaxations and elastic bands in our DFT code, for a hop into a vacancy, 4 runs (99 atoms): 18 to 19 s each on one H100.", "searches for lower electronic states, and single points in r²SCAN, PBEsol and RPBE, in our DFT code, 8 runs (99 to 100 atoms): 41 to 80 s each on one H100.", "r²SCAN relaxations in our DFT code, of a guest on the host's site, 4 runs (100 atoms): 194 to 296 s each on 8 vCPUs (AMD EPYC 9755).", "r²SCAN relaxation of an element's crystal in our DFT code, 3 runs (1 to 4 atoms): 7 to 338 s each on 8 vCPUs (AMD EPYC).", "PBEsol relaxation of an element's crystal in our DFT code, 3 runs (1 to 4 atoms): 7 to 19 s each on 8 vCPUs (AMD EPYC).", "RPBE relaxation of an element's crystal in our DFT code, 3 runs (1 to 4 atoms): 6 to 20 s each on 8 vCPUs (AMD EPYC)."]}